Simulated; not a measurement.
{"formula": "HgIn2Te4", "space_group": "I-42m", "property": "the electronic and static permittivities, Born charges and optical vibrations at Γ", "method": {"name": "the dielectric response, starting from the crystal as relaxed in LDA", "program": "our DFT code", "run_in": "LDA", "as_run": ["Our DFT code calculated the response to a field and the vibrations at Γ by perturbation theory in LDA, for the relaxed crystal. The k-mesh may be coarse for the vibrations. It wasn't refined further, since a small error in their forces would change the static permittivity by under 4%."], "by_quantity": ["birefringence: LDA, of the electrons alone, at long wavelengths; in size", "refractive index: LDA, of the electrons alone, at long wavelengths"], "in_general": "Perturbation theory gives the electronic permittivity and, except in most magnets, the Born charges. Where it can't take the ground state's functional, another stands in. Harmonic vibrations give the ions' part. Against measurements, r²SCAN's electronic permittivity was typically 5% off (HSE06's 2%), at worst 31% high or 66% low, and the top frequency 3%. Across 120 crystals, r²SCAN's static permittivity was typically 4% off below 20, and 21% above. Our DFT code gives the electrons' response and force constants. A repeat uses VASP. Our own scripts take slopes where runs give only forces or Berry phases, impose symmetry and sum rules, find the modes, and apply Gonze and Lee's formulas.", "caveats": ["In our tests r²SCAN's ε∞ was 7% above measurement in GaAs, but 29% in Cu₂O, whose band edge has d states.", "Two orderings of Hg and In have been reported. This is the one in I-42m, and the one in I-4 is calculated apart."]}, "notes": ["Our DFT code calculated the response to a field and the vibrations at Γ by perturbation theory in LDA, for the relaxed crystal. The k-mesh may be coarse for the vibrations. It wasn't refined further, since a small error in their forces would change the static permittivity by under 4%."], "caution": "Some of these results are doubtful; see the notes after them.", "values": {"electronic_permittivity": 13.19, "static_permittivity": 17.1, "refractive_index": 3.632, "birefringence": 0.099, "lowest_optical_vibration_at_Γ_in_cm⁻¹": 39, "highest_vibration_at_Γ_without_the_longitudinal_shift_in_cm⁻¹": 178, "highest_vibration_at_Γ_with_the_longitudinal_shift_in_cm⁻¹": 190}, "structure": {"cell": {"a": 6.107, "c": 12.384}, "sites": [["Hg", "2a", 0, 0, 0], ["In", "4d", 0, 0.5, 0.25], ["Te", "8i", 0.2841, 0.2841, 0.1098]], "relaxed_in": "LDA", "starting_structure": "a guess, made by ordering Hg and In as in a defect stannite, in the cell of an entry of the Crystallography Open Database"}, "notes_on_the_results": {"notes": ["Electronic permittivity ε∞, with the ions held: 13.43 in the plane of a and b and 12.71 along c, with a mean of 13.19. Well below the gap and above the vibrations, the mean gives a refractive index of 3.632, and the birefringence is 0.099, with the lower index for a field along c. In LDA, whose gaps are usually too narrow, the least direct gap is only 0.35 eV, so the index and the figures that follow from it may be too large. In our tests r²SCAN's ε∞ was 7% above measurement in GaAs, but 29% in Cu₂O, whose band edge has d states.", "Born charges in e, as means over directions: Hg +2.54, In +2.82, Te −2.05 (principal values −2.72, −2.33 and −1.09).", "Static permittivity, with the ions free and the cell held: 16.9 in the plane of a and b and 17.5 along c, with a mean of 17.1. Of the 3.88 that the ions add to the mean, 1.28 comes from the vibration at 156 cm⁻¹ (kinetic energy 50% In and 50% Te), 0.97 from that at 123 cm⁻¹ (56% Te and 38% Hg) and 0.83 from that at 50 cm⁻¹ (63% Hg and 33% Te). The polar vibrations' mean frequency, weighted by what each adds and taken over inverse squares, is 88 cm⁻¹.", "Optical vibrations at Γ, without the longitudinal shift, in cm⁻¹: 39* (×2), 50*, 56, 62* (×2), 100, 119*, 123* (×2), 127, 128, 156* (×2), 157* (×2), 175, 178*. Those marked * are infrared-active. The lowest one's kinetic energy is 39% Te, 36% Hg and 25% In, and the highest one's 72% In and 28% Te. With the field that a long polar wave brings, the highest frequency in any direction is 190 cm⁻¹."], "on_the_method": {"caveats": ["In LDA, whose gaps are usually too narrow, the least direct gap is only 0.35 eV, so the index and the figures that follow from it may be too large."]}}, "run_times": {"this_calculation": ["Our DFT code, LDA DFPT Γ-point phonons, permittivity and Born charges with their ground state (7 atoms, 200 k-points, 5,280-point non-uniform k-mesh for the field's response in a reduced basis): 12 min on 32 vCPUs (AMD EPYC)."]}}